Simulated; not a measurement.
{"formula": "CaPtF6", "space_group": "R-3", "property": "spin–orbit splittings at the band edges", "method": {"name": "r²SCAN with spin–orbit coupling", "program": "dft", "known_error": "In our tests on 11 semiconductors with no atom heavier than tellurium, r²SCAN's split-off energies were typically 5% under the measured ones (in Carrier and Wei, arXiv:cond-mat/0403409), while its gaps are usually too narrow, and its spin splittings have had only one test against measurement (Sakano et al., arXiv:1205.3005)."}, "notes": ["The bands, and so the gap, were made self-consistent with spin–orbit coupling, with no atom moved.", "The crystal has an inversion, which with time reversal keeps every level twofold, so no band's spins are split.", "Coordinates of k are in the reciprocal axes of the conventional cell.", "The remaining notes are on the crystal's structure and ground state.", "In our tests on compounds of Rh, Ir, Pd, Pt or Au with oxygen or a halogen, the gap in r²SCAN was typically 30 to 50% narrower than HSE06's, which may itself be too wide.", "With spin–orbit coupling a gap in r²SCAN is usually too narrow, so it needn't be nearer the real one than the gap without."], "structure": {"cell": {"a": 5.227, "c": 14.859}, "sites": [["Ca", "3a", 0, 0, 0], ["Pt", "3b", 0, 0, 0.5], ["F", "18f", 0.0328, 0.3677, 0.2437]], "relaxed_in": "r²SCAN", "starting_structure": "a measured one from the Crystallography Open Database"}, "values": {"r²SCAN_gap_without_the_coupling_eV": 3.25, "r²SCAN_gap_with_the_coupling_eV": 2.99, "valence_top_at": "zone-boundary point k = (0, 0, 1.5)", "conduction_bottom_at": "zone-boundary point k = (0, 0.5, 1)", "valence_split_off_energy_eV": 0.69, "valence_spin_splitting_meV": 0, "valence_spin_splitting_coefficient_α_eV_Å": 0, "conduction_spin_splitting_meV": 0, "conduction_spin_splitting_coefficient_α_eV_Å": 0}, "ground_state": {"method": "r²SCAN", "program": "dft", "energy_above_hull_meV_per_atom": 0, "magnetic_order": "none"}, "notes_on_the_results": {"notes": ["Without the coupling, the valence edge at the zone-boundary point k = (0.5, 0, 0.5) has three levels within 254 meV. With it, the second pair of levels there lies 625 meV lower than the first, and the third 806 meV lower. That fits one threefold level which the crystal field has split, with a split-off energy of 692 meV, though the levels' orbitals weren't examined. The coupling has the reverse of its sign in p orbitals, so papers often give this energy a minus sign.", "Without the coupling, the conduction edge isn't a threefold level that lies clear of the other bands, so it gets no split-off energy."]}, "run_times": {"this_property": ["r²SCAN+SOC single point with band energies (8 atoms, 98 k-points, with a search for the band edges): 17 s on 16 vCPUs (AMD EPYC)."]}}